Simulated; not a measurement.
{"formula": "NbSe2", "space_group": "P-3m1", "property": "surface energy and work function", "of": {"face": "(0 0 0 1)", "termination": "Se, with Nb at 1.65 Å beneath it as cut"}, "method": {"name": "r²SCAN+rVV10 on a slab", "program": "dft", "known_error": "In our r²SCAN tests, work functions were 0.2 eV too low on average and up to 0.7 (37 faces of 16 crystals), and five elements' mean surface energies within 21% of measurement; compounds' are untested."}, "notes": ["The surface stress is rough: in our test on one face of a metal, it went from 0.8 to 1.9 N/m with the mesh and the thickness.", "Layers, chains or molecules can stay where the learned potential left them, with forces under the limit, so the outer atoms' moves are unsure.", "The cut breaks no bond between nearest neighbours.", "The slab is bare and stoichiometric. A learned potential (PET-OMat) chose its cut and starting positions, from which r²SCAN+rVV10 relaxed it. A reconstruction may have been missed, and no other thickness was tried."], "values": {"surface_energy_J_per_m2": 0.21, "cleavage_energy_meV_per_A2": 26.7, "work_function_eV": 5.11, "tensile_surface_stress_averaged_over_directions_N_per_m": 0.0, "outer_atoms_move_out_from_slab_middle_A": {"Se": 0.01}}, "measured": ["Measured on NbSe2 (P63/mmc): work function 5.9 eV."], "structure": {"cell": {"a": 3.486, "c": 6.28}, "sites": [["Nb", "1a", 0, 0, 0], ["Se", "2d", "1/3", "2/3", 0.2626]], "relaxed_in": "r²SCAN+rVV10", "starting_structure": "a calculated one from the Materials Project", "slab": {"atoms": 6, "thickness_A": 12.6, "surface_cell": {"a": 3.49, "b": 3.49, "gamma": 120.0}}}, "ground_state": {"method": "r²SCAN+rVV10", "program": "dft", "energy_above_hull_meV_per_atom": 47, "magnetic_order": "none"}, "notes_on_the_results": {"notes": ["The remaining notes are on the crystal's structure and ground state.", "The crystal lies 47 meV per atom above another structure of this formula, a measured one (COD 1539310) in space group P6_3/mmc."]}, "run_times": {"this_property": ["The learned potential PET-OMat, first guess at the structure, which DFT may not use (3 atoms): 14 s on 4 vCPUs (AMD EPYC).", "The learned potential PET-OMat, screening and relaxations of candidate slabs (at most 96 atoms, 12 faces): 55 s on 16 vCPUs (AMD EPYC).", "r²SCAN+rVV10 relaxation in a fixed cell (6 atoms, 121 k-points, cell with vacuum, 4 steps): 10 s on 4 vCPUs (AMD EPYC).", "r²SCAN+rVV10 single point, 2 runs: 10 s (6 atoms, 256 k-points, cell with vacuum) and 13 s (3 atoms, 2,816 k-points) on 4 vCPUs (AMD EPYC).", "Together these used 18 vCPU-minutes."]}}